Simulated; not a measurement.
{"formula": "TaFeRuGa", "space_group": "F-43m", "property": "Bader charges", "method": {"name": "r²SCAN, with Bader's analysis of the density", "program": "our DFT code", "known_error": "In our tests on over 100 crystals, our DFT code's and VASP's mean charges of an element differed by 0.01 e in the median, and by about 0.3 e at most, in perchlorates, where our DFT code's match a calculation with all the electrons."}, "notes": ["A Bader charge is not an oxidation state: in a salt it's usually smaller, and in an alloy it also counts how the atoms share the space.", "Our own script averages the atoms' charges, and gives any maximum of the density on a bond between two like atoms of a non-metal or metalloid to those atoms.", "The values leave out spin–orbit coupling.", "The remaining notes are on the crystal's structure and ground state.", "r²SCAN puts the magnetic metals Cr, Fe and Co too low in energy beside many of their compounds, so one that has been made can seem unstable, most of all where that element is among its competing phases.", "In an intermetallic compound, boride, carbide or silicide of a transition metal, the gap in r²SCAN can be too wide as well as too narrow."], "values": {"mean_charges_e": {"Ta": 1.25, "Fe": -0.36, "Ru": -1.13, "Ga": 0.24}, "mean_basin_volumes_Å3": {"Ta": 12.9, "Fe": 12.6, "Ru": 17.3, "Ga": 11.9}}, "structure": {"cell": {"a": 6.025}, "sites": [["Ta", "4a", 0, 0, 0], ["Fe", "4c", 0.25, 0.25, 0.25], ["Ru", "4d", 0.75, 0.75, 0.75], ["Ga", "4b", 0.5, 0.5, 0.5]], "relaxed_in": "r²SCAN", "starting_structure": "a calculated one from the Open Quantum Materials Database"}, "ground_state": {"method": "r²SCAN", "program": "our DFT code", "energy_above_hull_meV_per_atom": 66, "magnetic_order": "none"}, "run_times": {"this_property": ["Our DFT code, r²SCAN single point with Bader charges (4 atoms, 9×9×9 k-mesh): 11 s on 4 vCPUs (AMD EPYC)."]}}